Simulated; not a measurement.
{"formula": "Ru2Ir", "space_group": "Cm", "property": "optical response and colour of a metal", "method": {"name": "r²SCAN", "program": "dft", "known_error": "In our tests on 21 metals, its reflectance near 633 nm missed the measured one by 4 percentage points in the median, but by 19 to 28 in copper, TiN and AuAl₂, and in an earlier test by 38 in VN."}, "notes": ["The spectrum is that of independent particles, without local fields or spin–orbit coupling. The free electrons' damping isn't calculated, but taken as 0.1 eV. The transitions between bands are smeared by 0.1 eV, and their lifetimes, which would smooth peaks and dips, are left out.", "A reflectance is a flat surface's at normal incidence, and the colour is that of its mirror reflection in daylight. They and ε are means over polarisations. The film is free-standing and has that mean ε, and the sunlight is AM1.5G. The sphere is far smaller than the wavelength, and a value for a range is a mean over photon energy. The dip is the lowest clear local minimum from 390 to 750 nm, and its place is only rough.", "The lowest plasmon is taken as the first energy at which ε₁ rises through zero with an ε₂ under 2, or under 5 if that zero is sharp. The strongest peak of energy loss can lie far higher. Over 8 eV ε₁ often grazes zero, so the plasmon can be many eV wide, and another zero could have counted. Its energy hasn't been tested against measurement."], "caution": "The crystal's structure or ground state is in some doubt; see the notes after the results.", "values": {"unscreened_plasma_energy_of_free_electrons_eV": 7.85, "least_unscreened_plasma_energy_over_polarisations_eV": 7.3, "polarisation_of_plasmon_and_onset": "in the direction in which the crystal conducts best", "lowest_plasmon_eV": 10.84, "interband_onset_eV": null, "reflectance_percent": {"450 nm": 72, "550 nm": 69, "633 nm": 66, "650 nm": 66}, "permittivity_at_633_nm": {"ε1": 5.4, "ε2": 47}, "dip_in_reflectance": {"wavelength_nm": 670, "reflectance_percent": 65}, "interband_ε2": {"0.5 eV": 74, "0.75 eV": 53, "1 eV": 45, "1.25 eV": 38, "1.5 eV": 43, "2 eV": 48, "3 eV": 32, "5 eV": 9.0}, "colour_CIELAB": {"L*": 87, "a*": -2, "b*": -2, "C*": 3}, "sunlight_absorbed_by_an_opaque_piece_percent": 28, "daylight_through_a_10_nm_film_percent": 6, "width_of_hyperbolic_range_eV": 0.0, "absorption_of_a_small_sphere_in_water_um2_per_um3": {"400 to 700 nm": 5.8, "700 to 1350 nm": 3.0}, "mean_interband_ε2_from_800_to_2500_nm": 47}, "structure": {"cell": {"a": 9.801, "b": 2.713, "c": 6.374, "beta": 103.72}, "sites": [["Ru", "2a", 0, 0, 0], ["Ru", "2a", 0.0556, 0, 0.6124], ["Ru", "2a", 0.3338, 0, 0.6671], ["Ru", "2a", 0.6666, 0, 0.336], ["Ir", "2a", 0.3903, 0, 0.2814], ["Ir", "2a", 0.7211, 0, 0.9427]], "relaxed_in": "r²SCAN", "starting_structure": "a calculated one from the Alexandria database"}, "ground_state": {"method": "r²SCAN", "program": "dft", "energy_above_hull_meV_per_atom": 12, "magnetic_order": "none"}, "notes_on_the_results": {"notes": ["The free electrons' plasma energy is 7.85 eV (8.1 along b, 8.1 at 26° from a and 7.3 at 40° from c). The plasmon is given for light polarised in the direction in which the crystal conducts best. That polarisation's ε₁ first rises through zero at 1.29 eV, but with an ε₂ of 35 that is too damped to count as a plasmon. The lowest zero that is sharp, or has little loss, is the plasmon at 10.84 eV.", "Up to 8 eV, the mean ε₂ of the transitions between bands has a local peak of 52 at 2.3 eV. For light polarised in the direction in which the crystal conducts best, the ε₂ of the transitions between bands is already over 1 at 0.3 eV, the lowest energy that is looked at, so no onset is given. A clear window, in which it stays under 1 just above the plasmon, is looked for only where the plasmon lies under 5 eV.", "At 633 nm, by axis, ε is −15 + 45i at 29° from a, 16 + 48i along b and 16 + 48i at 43° from c. Depending on the polarisation, the reflectance runs from 64 to 72%, a contrast of 8 points.", "The absorption of a small sphere of it in water has no strong, clear peak between 0.5 and 5 eV, but rises to 34 μm² per μm³ by 5 eV. The sphere's plasmon needs ε₁ near −3.5 and a small ε₂.", "From 1.29 eV to 2.31 eV, ε₁ is negative for one polarisation and positive for another. But to count as hyperbolic it has to be larger in size than ε₂ in both, and no such range is 0.05 eV wide. Within that stretch it comes nearest at 1.91 eV, where ε is −16 + 45i at 29° from a and 16 + 45i at 43° from c.", "The remaining notes are on the crystal's structure and ground state.", "The crystal lies 12 meV per atom above another structure of this formula, one from Alexandria in space group Cmcm."]}, "run_times": {"this_property": ["r²SCAN single point with independent-particle optics (6 atoms, 768 k-points, 384-point k-mesh for the optics, 109 bands, k·p interpolation between the k-points): 2.5 min on 4 vCPUs (Intel Xeon)."]}}